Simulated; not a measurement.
{"formula": "AlN", "space_group": "P6_3mc", "property": "the optical frequencies, with the atoms that move in each", "method": {"name": "lattice dynamics at Γ, starting from the crystal as relaxed in vdW-DF-cx", "program": "VASP 6.6.1", "run_in": "vdW-DF-cx", "as_run": ["VASP calculated the vibrations at Γ from displacements in vdW-DF-cx, for the relaxed crystal."], "in_general": "The harmonic frequencies at the zone centre of the primitive cell are calculated in the ground state's own method and magnetic order, for a metal or an insulator. They leave out the longitudinal shift, anharmonicity and the rest of the zone, so they can't show that a crystal is stable. Against 15 or more crystals' measurements, r²SCAN's and HSE06's highest frequency was typically 2 or 3% off, more if soft. Our DFT code gives the force constants, or VASP the forces on displaced atoms, from which our own scripts take them. The scripts impose the crystal's symmetry and the acoustic sum rule, and find the modes."}, "notes": ["VASP calculated the vibrations at Γ from displacements in vdW-DF-cx, for the relaxed crystal."], "values": {"lowest_optical_vibration_at_Γ_in_cm⁻¹": 235, "highest_vibration_at_Γ_without_the_longitudinal_shift_in_cm⁻¹": 715}, "structure": {"cell": {"a": 3.12, "c": 4.998}, "sites": [["Al", "2b", "1/3", "2/3", 0], ["N", "2b", "1/3", "2/3", 0.3818]], "relaxed_in": "vdW-DF-cx", "starting_structure": "a measured one from the Crystallography Open Database"}, "notes_on_the_results": {"notes": ["Optical vibrations at Γ in cm⁻¹, each with the element that has the largest share of its kinetic energy: 235 (×2, 71% Al), 543 (100% Al), 609 (66% N), 654 (×2, 71% N), 665 (×2, 66% N), 715 (100% N). In a polar crystal these are the transverse frequencies.", "Each element's frequency in cm⁻¹, if one of its atoms moved in every primitive cell, all in step, with the other atoms held, as a root mean square over sites and directions: Al 419 and N 574. That leaves out the forces between an atom and its own copies, the nearest 3.1 Å away, so an atom that moved alone could be far faster. The root mean square of all the frequencies at Γ, with the three acoustic ones as zero, is 502 cm⁻¹."]}, "run_times": {"this_calculation": ["VASP, vdW-DF-cx forces in one displaced cell for Γ phonons, 4 runs (4 atoms, 320 k-points): 21 to 35 s each on 16 vCPUs, summing to 1.8 min."]}}